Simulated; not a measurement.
{"formula": "Rb3Mg2NpSe6", "space_group": "C2/m", "property": "refractive index and optical absorption", "method": {"name": "r²SCAN+rVV10 by independent particles, moved to HSE06's gap, without excitons, local fields, phonons or spin–orbit coupling", "program": "dft", "known_error": "We have no test on magnets, and in our tests on 54 other crystals with direct gaps over 1.2 eV, it missed the refractive index measured below the gap by 3% on average."}, "notes": ["In a magnet one shift for all transitions is crude, and those within an ion's own shell, which colour many such crystals, are missing. With Np, spin–orbit coupling could lower the edge by anything from almost nothing to about 1.2 eV, and no value from this spectrum is corrected for that. If p, d or f levels of Np form a band edge, spin–orbit coupling mixes them, which can brighten a weak or forbidden transition, though not one that parity forbids. r²SCAN+rVV10 misplaces the f levels of Np, so the transitions from or to them are unreliable.", "Spin–orbit coupling, which is left out, splits a partly filled f shell, and may change the gap and this spectrum markedly.", "The onsets share the error of HSE06's gap. We have no test on such magnets, and in our tests on four magnetic dioxides of actinides HSE06 missed the measured gap by 0.3 eV on average.", "The remaining notes are on the crystal's structure and ground state.", "A partly filled 5f shell has several states in r²SCAN, and a calculation can end in one that is up to 0.1 eV per atom above the lowest, with another gap and another ranking of the magnetic orders.", "The ground state's moments on neptunium are the spins alone, without the orbital moments that spin–orbit coupling brings. The real moments on neptunium, and their order, may be quite different, or they may vanish.", "r²SCAN puts the filled 5f levels of neptunium too high and the empty ones too low, so the real gap may be much wider than r²SCAN's.", "r²SCAN+rVV10 can choose the wrong magnetic order, or give one to a crystal that really has none."], "structure": {"cell": {"a": 7.021, "b": 12.165, "c": 8.244, "beta": 106.45}, "sites": [["Rb", "2a", 0, 0, 0], ["Rb", "4g", 0, 0.3309, 0], ["Mg", "4h", 0, 0.1663, 0.5], ["Np", "2d", 0, 0.5, 0.5], ["Se", "4i", 0.2329, 0, 0.6918], ["Se", "8j", 0.2293, 0.3344, 0.6905]], "relaxed_in": "r²SCAN+rVV10", "starting_structure": "a calculated one from the Alexandria database"}, "values": {"refractive_index_at_long_wavelengths": 2.46, "electronic_permittivity": 6.03, "refractive_index_at_589_nm": 2.84, "refractive_index_at_589_nm_by_polarisation": {"nearly perpendicular to the ab plane": 2.5, "at 4° from a": 2.83, "along b": 3.17}, "birefringence_at_long_wavelengths": 0.225, "birefringence_at_589_nm": 0.663, "abbe_number": null, "onset_of_direct_absorption_at_1_per_μm_eV": 1.6, "onset_above_band_gap_eV": 0.32, "onset_of_direct_absorption_at_10_per_μm_eV": 2.01, "direct_absorption_at_589_nm_per_μm": 17, "efficiency_of_an_ideal_solar_cell_0.5_μm_thick_by_direct_absorption_percent": 23.3}, "ground_state": {"method": "r²SCAN+rVV10", "program": "dft", "energy_above_hull_meV_per_atom": 58, "magnetic_order": "antiferromagnetic"}, "notes_on_the_results": {"notes": ["Every transition is moved up by 0.67 eV, which makes the least direct gap 1.43 eV, as in HSE06. The band gap in HSE06 is 1.28 eV, and without phonons nothing is absorbed between the two.", "The transition across r²SCAN+rVV10's least direct gap is forbidden or nearly so: its Kane energy 2|p|²/m is under 0.01 eV. The first transition at that point whose mean Kane energy is 1 eV or more lies 2.78 eV higher.", "The polarisations' onsets lie close together: their spread, from where one reaches 1 per μm to where all do, is 0.07 eV.", "Up to 8 eV, the mean ε₂, smoothed by 0.1 eV, has peaks of 4.1 at 2.2 eV, 4.2 at 3.0 eV, 3.6 at 4.2 eV and 4.8 at 5.7 eV.", "Light of 589 nm lies above the direct gap, so the index there is the real part of a complex one, which we haven't tested and which can change fast with the wavelength. The mean index doesn't rise from 656 nm to 486, where it is 2.84 and 2.44, so it has no Abbe number.", "Sunlight (AM1.5G) offers 36.3 mA/cm² above the band gap of 1.28 eV, of which a film 500 nm thick on a mirror, with no reflection at its front, absorbs 25.9 by direct transitions. With only the radiative loss of a perfect absorber with that gap, a film's efficiency would be 23.3%."]}, "run_times": {"this_property": ["HSE06 single point with band energies, 2 runs (24 atoms, 12 k-points, bands at 5 k-points, spin-polarised): 16 min each on 32 vCPUs (Intel Xeon).", "PBEsol+U single point, 4 runs (24 atoms, 4 k-points, spin-polarised): 38 to 80 s each on 4 vCPUs (Intel Xeon), summing to 4.4 min.", "PBEsol+U search for the lowest filling of the orbitals (24 atoms, 4 k-points, spin-polarised, light settings): 41 s on 4 vCPUs (Intel Xeon).", "r²SCAN+rVV10 single point with independent-particle optics, 2 runs (24 atoms, 72 k-points, spin-polarised): 3.4 min (1 k-point for the optics, 61 empty bands) and 98 min (144 empty bands, k·p interpolation between the k-points) on 16 vCPUs (Intel Xeon).", "Together these used 44 vCPU-hours."]}}